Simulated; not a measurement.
{"formula": "C22H24N2O18", "space_group": "P-1", "property": "relaxed structure and formation energy", "method": {"name": "r²SCAN+rVV10", "program": "dft", "known_error": "On molecular and organic crystals with hydrogen in our tests, none with a Hubbard U, it put 14 formation energies 0.1 eV per atom below their measured enthalpies, and made volumes 5% too small, on average. Its competing phases and elements may have used any of our builds. Put on one zero, their energies agreed within 0.13 meV per atom in nine of ten, but about one magnetic run in fifty ended in another state."}, "notes": ["The hull is built from a list of measured and predicted phases of these elements, in the same method. Most of those were relaxed by a learned potential and then loosely by DFT, which in a few left the potential's cell as it was.", "The formation energy leaves out zero-point energy, which matters with so much hydrogen, and in our tests those of compounds rich in N–H bonds lay 0.06 to 0.19 eV per atom below their measured enthalpies.", "The cohesive energy is relative to free atoms, and not to free molecules.", "An organic compound can lie far above the hull and still keep, since its bonds change only over high barriers.", "The groups are judged by their atoms' distances, and leave out bonds to metals.", "A label such as C1 counts that element's sites, in the structure's order.", "The formation energy is relative to graphite, H₂ molecules, O₂ molecules and N₂ molecules.", "Our list of phases has no other structure of this formula, so none was compared.", "In a crystal of molecules, the gap in r²SCAN+rVV10 was typically 35 to 45% narrower than by G₀W₀ in our tests."], "structure": {"cell": {"a": 7.995, "b": 8.03, "c": 9.617, "alpha": 82.9, "beta": 76.32, "gamma": 74.3}, "sites": [["C", "2i", 0.0292, 0.4802, 0.0711], ["C", "2i", 0.1422, 0.0936, 0.4187], ["C", "2i", 0.2762, 0.4657, 0.451], ["C", "2i", 0.2922, 0.9397, 0.4397], ["C", "2i", 0.3164, 0.9071, 0.5805], ["C", "2i", 0.3989, 0.8395, 0.1781], ["C", "2i", 0.4099, 0.8334, 0.3326], ["C", "2i", 0.4266, 0.3267, 0.4886], ["C", "2i", 0.4493, 0.2946, 0.6291], ["C", "2i", 0.4518, 0.7352, 0.7751], ["C", "2i", 0.4517, 0.7725, 0.6183], ["H", "2i", 0.0031, 0.741, 0.1002], ["H", "2i", 0.0812, 0.5338, 0.8404], ["H", "2i", 0.0714, 0.6453, 0.5274], ["H", "2i", 0.1341, 0.3605, 0.0702], ["H", "2i", 0.137, 0.0128, 0.2391], ["H", "2i", 0.1385, 0.5987, 0.1958], ["H", "2i", 0.1893, 0.0019, 0.9785], ["H", "2i", 0.2089, 0.6356, 0.0199], ["H", "2i", 0.226, 0.9884, 0.6623], ["H", "2i", 0.2789, 0.1337, 0.8854], ["H", "2i", 0.3591, 0.3761, 0.7109], ["H", "2i", 0.4673, 0.2033, 0.0674], ["O", "2i", 0.0742, 0.1139, 0.306], ["O", "2i", 0.0808, 0.2001, 0.5118], ["O", "2i", 0.1763, 0.0849, 0.8963], ["O", "2i", 0.1676, 0.5468, 0.5603], ["O", "2i", 0.2487, 0.8882, 0.1439], ["O", "2i", 0.2606, 0.4988, 0.3262], ["O", "2i", 0.359, 0.6448, 0.8487], ["O", "2i", 0.4542, 0.1835, 0.1769], ["O", "2i", 0.4578, 0.2122, 0.9107], ["N", "2i", 0.0994, 0.623, 0.0988]], "relaxed_in": "r²SCAN+rVV10", "before_relaxation": {"source": "a measured one from the Crystallography Open Database", "space_group": "P-1", "cell": {"a": 8.118, "b": 8.227, "c": 9.596, "alpha": 83.5, "beta": 77.18, "gamma": 72.39}, "sites": [["C", "2i", 0.033, 0.4803, 0.0689], ["C", "2i", 0.1458, 0.0901, 0.4117], ["C", "2i", 0.2745, 0.4685, 0.4521], ["C", "2i", 0.2969, 0.9368, 0.4344], ["C", "2i", 0.32, 0.9037, 0.5756], ["C", "2i", 0.4024, 0.8379, 0.1743], ["C", "2i", 0.4138, 0.8324, 0.3301], ["C", "2i", 0.4245, 0.3285, 0.4909], ["C", "2i", 0.4467, 0.2961, 0.6306], ["C", "2i", 0.453, 0.7337, 0.7716], ["C", "2i", 0.4544, 0.7691, 0.6147], ["H", "2i", 0.026, 0.731, 0.112], ["H", "2i", 0.058, 0.533, 0.85], ["H", "2i", 0.084, 0.63, 0.524], ["H", "2i", 0.124, 0.371, 0.059], ["H", "2i", 0.141, 0.01, 0.233], ["H", "2i", 0.154, 0.592, 0.188], ["H", "2i", 0.176, 0.014, 0.942], ["H", "2i", 0.213, 0.616, 0.016], ["H", "2i", 0.24, 0.978, 0.646], ["H", "2i", 0.266, 0.131, 0.883], ["H", "2i", 0.372, 0.37, 0.706], ["H", "2i", 0.47, 0.199, 0.079], ["O", "2i", 0.0758, 0.1065, 0.302], ["O", "2i", 0.0883, 0.1961, 0.503], ["O", "2i", 0.1684, 0.0926, 0.8965], ["O", "2i", 0.1685, 0.5467, 0.5613], ["O", "2i", 0.2541, 0.8844, 0.1402], ["O", "2i", 0.2586, 0.5046, 0.33], ["O", "2i", 0.3628, 0.6487, 0.8435], ["O", "2i", 0.4551, 0.1883, 0.1801], ["O", "2i", 0.4565, 0.2125, 0.9121], ["N", "2i", 0.1091, 0.6157, 0.092]]}}, "values": {"formation_energy_eV_per_atom": -0.665, "energy_above_hull_meV_per_atom": 124, "cohesive_energy_eV_per_atom": 5.01, "band_gap_eV": 3.26, "gap_is_direct": true, "least_direct_gap_eV": 3.26, "density_g_per_cm3": 1.74, "volume_Å3_per_atom": 8.73, "magnetic_order": "none", "covalent_groups_of_non_metals_per_formula_unit": {"C2H10N2": 1, "C10H5O8": 2, "H2O": 2}, "dimensions_of_bonding": 0, "is_polar": false, "nearest_neighbours_Å": {"H–O": 0.98, "H–N": 1.03, "C–H": 1.08, "C–O": 1.22, "C–C": 1.39}, "neighbours": {"C1": "2 H at 1.09 Å (108° apart), 1 N at 1.48 Å and 1 C at 1.52 Å (N–C–C 110°)", "C2, C3, C6 and C10": "2 O at 1.22 to 1.31 Å (120 to 125° apart) and 1 C at 1.48 to 1.50 Å", "C4, C7, C8 and C11": "3 C at 1.39 to 1.50 Å", "C5 and C9": "1 H at 1.08 Å and 2 C at 1.39 to 1.40 Å (C–C–C 122°)", "H1": "1 N at 1.05 Å, facing 1 O at 1.71 Å (N–H···O 171°)", "H2, H4, H9 and H11": "1 C at 1.08 to 1.09 Å", "H3 and H12": "1 O at 1.02 to 1.03 Å, facing 1 O at 1.52 to 1.56 Å (O–H···O 168 to 176°)", "H5": "2 O at 1.04 and 1.41 Å (170° apart)", "H6 and H8": "1 N at 1.03 Å, facing 1 O at 1.75 to 1.80 Å (N–H···O 160 to 163°)", "H7 and H10": "1 O at 0.98 Å, facing 1 O at 1.79 to 1.83 Å (O–H···O 163 to 166°)", "O1, O4 and O8": "1 H at 1.02 to 1.04 Å and 1 C at 1.30 to 1.31 Å", "O2, O6, O7 and O9": "1 C at 1.22 to 1.26 Å", "O3": "2 H at 0.98 Å (102° apart)", "O5": "1 C at 1.27 Å and 1 H at 1.41 Å", "N": "3 H (2 at 1.03 and 1 at 1.05 Å) and 1 C at 1.48 Å"}, "lowest_mixture_of_other_formulas": [{"formula": "H2O", "space_group": "R-3", "share_of_atoms": 0.318, "formation_energy_eV_per_atom": -1.067, "structure_is_from": "the Materials Project"}, {"formula": "NH4HCO3", "space_group": "Pccn", "share_of_atoms": 0.303, "formation_energy_eV_per_atom": -0.965, "structure_is_from": "the Materials Project"}, {"formula": "C", "share_of_atoms": 0.265}, {"formula": "CO2", "space_group": "Pa-3", "share_of_atoms": 0.114, "formation_energy_eV_per_atom": -1.384, "structure_is_from": "the Materials Project"}], "energy_above_that_mixture_meV_per_atom": 124}, "measured": ["Measured at an unlisted temperature: a = 8.118 Å, b = 8.227 Å, c = 9.596 Å, α = 83.50°, β = 77.18° and γ = 72.39° (Li et al., Acta Crystallographica E, 2006; COD 2208109). The relaxed volume is 3.1% smaller. In the measured cell, the relaxed fractional coordinates put every atom but H within 0.10 Å of its measured place, and every H within 0.39 Å. A measured place of H is often rough, above all where it was found with X-rays, which hardly see H and put it too near the atom that it is bonded to."], "notes_on_the_results": {"notes": ["DFT reaches this structure both by itself and after a learned potential has taken the relaxation's first steps. No distortion of lower symmetry was looked for, except any that an order of spins or orbitals brings, so the crystal may be unstable against one.", "The strongest bonds, judged by their lengths, form separate C₁₀H₅O₈, C₂H₁₀N₂ and H₂O groups, and the shortest contact between those is H–O at 1.52 Å. That joins two of one kind of part, and not parts of different kinds. Between atoms other than H it is O–O at 2.54 Å.", "No moments survive from a start with parallel spins.", "The band gap is direct, at the zone-boundary point k = (0.5, 0.5, 0.5). The conduction bands are as low at the zone-boundary point k = (0.5, 0.5, 0), to within 0.01 eV. Here k is in the reciprocal axes of the conventional cell."]}, "run_times": {"relaxation_and_ground_state": ["The learned potential PET-MAD, first guess at the structure, which DFT may not use (66 atoms): 56 s on 4 vCPUs (AMD EPYC).", "r²SCAN+rVV10 single point, 2 runs (66 atoms, 18 k-points, spin-polarised): 20 s each on 16 vCPUs (Intel Xeon).", "r²SCAN+rVV10 relaxation, 4 runs (66 atoms): from 15 s (12 k-points, 11 steps) to 43 s (18 k-points, 12 steps) on 16 vCPUs, summing to 1.8 min.", "r²SCAN+rVV10 single point with band energies, 3 runs (66 atoms, 18 k-points): from 7 s (bands at 15 k-points) to 61 s (bands at 95 k-points) on 16 vCPUs, summing to 1.7 min.", "Together these used 71 vCPU-minutes."]}}